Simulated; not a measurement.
{"formula": "FeMoO4F", "space_group": "P4/nmm", "property": "Bader charges", "method": {"name": "r²SCAN+U (U = 2.5 eV on Fe and 2.7 eV on Mo), with Bader's analysis of the density", "program": "our DFT code", "known_error": "In our tests on over 100 crystals, our DFT code's and VASP's mean charges of an element differed by 0.01 e in the median, and by about 0.3 e at most, in perchlorates, where our DFT code's match a calculation with all the electrons."}, "notes": ["A Bader charge is not an oxidation state: in a salt it's usually smaller, and in an alloy it also counts how the atoms share the space.", "Our own script averages the atoms' charges, and gives any maximum of the density on a bond between two like atoms of a non-metal or metalloid to those atoms.", "The remaining notes are on the crystal's structure and ground state.", "In our tests on oxides, the gap in r²SCAN with a U missed measured ones by 0.5 eV on average, and was about as often too wide as too narrow.", "r²SCAN+U can choose the wrong magnetic order, or give one to a crystal that really has none."], "values": {"mean_charges_e": {"Fe": 2.09, "Mo": 2.83, "O": -1.04, "F": -0.77}, "mean_basin_volumes_Å3": {"Fe": 7.5, "Mo": 10.7, "O": 15.4, "F": 15.2}}, "structure": {"origin_choice": 2, "cell": {"a": 6.872, "c": 4.021}, "sites": [["Fe", "2c", 0.25, 0.25, 0.26], ["Mo", "2a", 0.75, 0.25, 0], ["O", "8i", 0.25, 0.5373, 0.2455], ["F", "2c", 0.25, 0.25, 0.7497]], "relaxed_in": "r²SCAN+U (U = 2.5 eV on Fe and 2.7 eV on Mo)", "starting_structure": "a calculated one from the Open Quantum Materials Database"}, "ground_state": {"method": "r²SCAN+U", "program": "our DFT code", "energy_above_hull_meV_per_atom": 10, "magnetic_order": "antiferromagnetic"}, "run_times": {"this_property": ["Our DFT code, r²SCAN+U single point with Bader charges (28 atoms, 96 k-points, spin-polarised): 44 s on 16 vCPUs (AMD EPYC)."]}}